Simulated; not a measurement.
{"formula": "LaMn3Sc4O12", "space_group": "Im-3", "property": "magnetic ground state among collinear orders", "method": {"name": "r²SCAN+U (U = 1.7 eV on Mn)", "program": "dft", "known_error": "On oxides and halides with a U in our tests, it told rightly whether a magnet has a net moment or is an antiferromagnet in 158 of 184, missed measured ordered moments by 0.3 μB on average, and gave an order to 10 of 11 that really have none. Its competing phases and elements may have used one too. Put on one zero, their energies agreed within 0.13 meV per atom in nine of ten, but about one magnetic run in fifty ended in another state."}, "notes": ["The moments are spins alone, and a site's is that within a sphere whose radius is about 0.4 of its atom's shortest bond.", "In our tests on oxides, the gap in r²SCAN with a U missed measured ones by 0.5 eV on average, and was about as often too wide as too narrow."], "caution": "Some of these results are doubtful; see the notes after them.", "values": {"magnetic_order": "antiferromagnetic", "kind_of_order_is_decided_in_this_method": true, "net_moment_μB_per_formula_unit": 0.0, "site_moments_μB": {"Mn": [3.35, -3.35], "O": [0.03, -0.03]}, "list_of_orders": [{"order": "the ground state's order (spins opposed in all of the Mn–Mn pairs at 3.86 Å)", "energy_meV_per_magnetic_atom": -12.7}, {"order": "spins opposed in 2/3 of the Mn–Mn pairs at 3.86 Å", "energy_meV_per_magnetic_atom": -7.1}, {"order": "spins opposed in 1/3 of the Mn–Mn pairs at 3.86 Å", "energy_meV_per_magnetic_atom": -3.9}, {"order": "parallel spins", "energy_meV_per_magnetic_atom": 0}]}, "structure": {"cell": {"a": 7.711}, "sites": [["La", "2a", 0, 0, 0], ["Mn", "6b", 0, 0.5, 0.5], ["Sc", "8c", 0.25, 0.25, 0.25], ["O", "24g", 0, 0.1655, 0.3131]], "relaxed_in": "r²SCAN+U (U = 1.7 eV on Mn)", "starting_structure": "a calculated one from the Alexandria database"}, "ground_state": {"method": "r²SCAN+U", "program": "dft", "energy_above_hull_meV_per_atom": 52}, "notes_on_the_results": {"notes": ["By their coarse meshes of k-points, the list's energies can be several meV off.", "Spins are opposed in all of the Mn–Mn pairs at 3.86 Å and in none at 5.45 Å. The spins form alternating (111) layers, 2.2 Å apart.", "This is the lowest state found from four collinear starts. The list's distances and energies, per Mn, are from rougher runs with fewer k-points, on the structure relaxed from parallel spins. With the full k-points, and relaxed only where that promised a gain, this state lies 12.7 meV per Mn below parallel spins. Relaxing this order promised next to no gain, so its structure is the one to which the parallel start relaxed.", "The electrons with a U may settle in several states, and this is the lowest that a search found in this cell."]}}